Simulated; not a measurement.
{"formula": "PtAg3", "space_group": "P-6m2", "property": "plasma frequency and Fermi velocity", "method": {"name": "r²SCAN", "program": "The DFT code and BoltzTraP2 26.3.1", "known_error": "In our tests on 28 metals, its plasma frequencies missed the measured ones by 13% in the median and were mostly too high, most of all in the magnets Fe and FeSn, at 1.7 and 2.6 times the measured."}, "notes": ["BoltzTraP2 interpolated the bands from 224 irreducible k-points. The sums over the Fermi surface are at 300 K, without spin–orbit coupling. The plasma frequency is Drude's, unscreened. All electrons are taken to have one mean free path λ, which isn't calculated. Correlations that make electrons heavier are left out."], "values": {"plasma_frequency_eV": 7.43, "rms_fermi_velocity_1e5_m_per_s": 10.2, "resistivity_times_mean_free_path_1e-16_ohm_m2": 9.37, "lowest_plasma_frequency_eV": 5.9, "highest_plasma_frequency_eV": 8.09, "resistivity_times_mean_free_path_along_best_axis_1e-16_ohm_m2": 7.66, "resistivity_times_mean_free_path_along_worst_axis_1e-16_ohm_m2": 17.0}, "structure": {"cell": {"a": 2.829, "c": 9.562}, "sites": [["Pt", "1a", 0, 0, 0], ["Ag", "1b", 0, 0, 0.5], ["Ag", "2h", "1/3", "2/3", 0.2479]], "relaxed_in": "r²SCAN", "starting_structure": "a calculated one from the Alexandria database"}, "ground_state": {"method": "r²SCAN", "program": "dft", "energy_above_hull_meV_per_atom": 14, "magnetic_order": "none"}, "notes_on_the_results": {"notes": ["The plasma frequency is 8.09 eV in the ab plane and 5.90 along c, with a root mean square of 7.43. On their own k-mesh, these sums have 0.34 states per eV and atom at the Fermi level.", "The resistivity times λ is 7.66 × 10⁻¹⁶ Ω m² in the ab plane and 17.0 along c, with a harmonic mean of 9.37."]}, "run_times": {"this_property": ["r²SCAN single point with band energies, 3 runs (4 atoms, 784 k-points): from 12 s (bands at 90 k-points) to 26 s (bands at 320 k-points) on 4 vCPUs (Intel Xeon), summing to 56 s.", "BoltzTraP2, band interpolation and Boltzmann transport, 2 runs (4 atoms, 5 bands): 11 s (224 irreducible k-points) and 16 s (90 irreducible k-points) on 4 vCPUs (AMD EPYC).", "Together these used 5.5 vCPU-minutes."]}}